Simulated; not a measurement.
{"reaction": "[Au(C₃H₄N₂)(OH)] + C₃H₃N₂⁻ ⇌ [Au(C₃H₃N₂)₂]⁻ + H₂O", "what": "Binding of C₃H₃N₂⁻, to give Au(I) with 2 × pyrazole, at a net charge of −1", "ligand": {"name": "pyrazole", "as_a_neutral_molecule": "C₃H₄N₂", "SMILES_without_its_movable_protons,_and_with_its_donors_numbered": "c1cc[n-:1][n:2]1"}, "about": "An equilibrium in water at 25 °C and infinite dilution, of the sort that decides what wet etches, cleans and polishes dissolve and keep in solution. A complex here has one central atom, and is given in its lowest form found, with whatever number of bound waters that has. Ions and ligands are crossed to fill series, so many of these species would really precipitate, polymerise or react further, or form too slowly to be seen, and none of that is considered.", "series": ["Binding of C₃H₃N₂⁻, to give M(I) with 2 × pyrazole, at a net charge of −1", "Binding of L, with a charge of −1, to give Au(I) with 2 × L, at a net charge of −1", "Binding of C₃H₃N₂⁻, to give Au(I) with n × pyrazole, at a net charge of +1 − n"], "method": {"solvent": "There are two models of the water, both inside a continuum. The fuller one gives each solute 12 explicit outer waters, beyond any that are bound to its centre. The other has no outer waters. The continuum has no hydrogen bonds, and hydrates small or highly charged ions too weakly, so without outer waters a reaction that neutralises charge is often too favourable by many powers of ten.", "structures": "The learned potential OrbMol-v2, with a cheap continuum and corrections from DFT, searched the number of bound waters, the donors, the protons' places, the shape and the conformation. The lowest forms were then relaxed in B3LYP-D4 by PySCF, in C-PCM water with SMD's radii, with def2-SVP on H to F, def2-TZVP on heavier atoms (less the main groups' f functions), and diffuse functions on N, chalcogens and halogens. They were ranked by their free energy in ωB97M-V, the main method, less 8 kJ/mol for each bound water, which is our estimate of its gain from outer waters. The lowest was given outer waters, as were any close second and any likely form with one or two more bound waters, which may last only among outer ones. The lowest of those was then taken, by that method and the potential's vibrations, or by DFT's own where those were in doubt. It's used in every method. The model with no outer waters uses the form from which that cluster was begun, which needn't be its own lowest. Except under its clusters, a species is described below as it is with no outer waters.", "outer_waters": "The learned potential searched about 250 arrangements of the outer waters on that form, and B3LYP-D4 relaxed the whole of the likeliest cluster in which the solute keeps its protons and ligands. Its vibrations are from one-sided differences of DFT's forces, less the potential's estimate of their anharmonic error. A solute X has the chemical potential of X(H₂O)₁₂, less that of (H₂O)₁₂ at a twelfth of the liquid's concentration. One minimum so stands for the liquid's many arrangements. Bound waters may come off as it relaxes, which leaves more than 12 outer ones, and those further ones are subtracted at water's own chemical potential. The solute's conformation isn't searched again among the waters, so it may keep an inner hydrogen bond that they would really open. A free ligand, or an ion with only water's ligands, usually has the mean of two or three independent searches. Any CCSD(T) value with outer waters is ωB97M-V's, plus what CCSD(T) changes in the reaction without them, in which each proton is for this counted as H₃O⁺ less H₂O. There is none if a species has another form among the waters.", "free_energies": "All methods share the terms for nuclear motion: a rigid rotor with B3LYP-D4's unscaled harmonic vibrations, from differences of its forces, with Grimme's free-rotor entropy for modes under about 100 cm⁻¹. Small imaginary wavenumbers, which waters' nearly free turns often give, count as real. The terms include the spin's multiplicity and the symmetry number, which for a complex and its clusters is that of its donors on the nearest ideal polyhedron, halved if it's chiral and its ligand isn't. A linear complex has the whole molecule's, if that is larger. Other forms, conformers and orbital degeneracy aren't counted. Solutes are at 1 mol/L, and water is the pure liquid.", "energies": "Final energies are single points by PySCF, in the def2-TZVPD basis with density fitting, in SMD's continuum of water at 25 °C, with SMD18's radii for Br and I and at least 2 Å for each metal. Elements past Kr have def2's scalar-relativistic core potentials, and there is no other relativity, no spin–orbit coupling and no counterpoise correction. The second continuum is C-PCM, with 1.2 times the van der Waals radii (1.32 Å for H, and at least 2.4 Å for metals) and no surface tensions. The values in a vacuum are on the same structures. There most ions with two or more negative charges don't bind their last electrons, which only the basis holds in. CCSD(T) is a composite estimate of its basis limit in a vacuum, with ωB97M-V's solvation energy added: Hartree–Fock in quadruple zeta, MP2's correlation extrapolated from triple and quadruple zeta (both by PySCF), and Psi4's DLPNO-CCSD(T) less its local MP2 in triple zeta, with its normal cut-offs, but for a tight one on pairs and looser ones on triples. The bases are jun-cc-pV(n+d)Z for H, B to F and Al to Cl, cc-pwCVnZ for the d block, and aug-cc-pwCVnZ less its highest diffuse shell for the heavier p block, with core potentials from Cu on. The d block's outer cores and the heavier p block's d shells are correlated, and other cores are frozen. On 14 small reactions of ours, the local approximation was 0.014 eV (0.6% of their mean size) from canonical CCSD(T) on average, and at most 0.04 eV (3%), and bound every complex a little too weakly.", "water": "With outer waters, a water molecule's chemical potential is the step from (H₂O)₁₂ to (H₂O)₁₃, by the means of about 16 searches of each. Without them, it's that of one molecule in the continuum, at 55.34 mol/L.", "properties": "Charges, spins and Wiberg's bond orders are of ωB97M-V's orbitals in SMD, in intrinsic atomic orbitals that are built on the free atoms' Hartree–Fock orbitals. The frontier levels are that calculation's too, where the lowest empty one is often a diffuse state, and the dipole is about the centre of mass.", "tests": "Of 464 species that were searched again with twice the starts, 13 came out over 14 kJ/mol lower with outer waters, which is 2.5 powers of ten in a constant, and 13 as much higher. The largest fall was 25 kJ/mol. Of 925 searches of outer waters on ions that had several, 1 ended over 25 kJ/mol above their middle one, or the lower of two. Such a stray is left out, but wouldn't be noticed in a complex with a ligand, which nearly always has only one. In 189 reactions with no outer waters, ωB97M-V/def2-QZVPPD was 2.9 kJ/mol from the main method on average (4.2% of their free energies' mean size). In 189 reactions with no outer waters, ωB97M-V by Psi4 was 0.9 kJ/mol from the main method on average (1.3% of their free energies' mean size).", "runs": "The runs below include those on rival forms, whose warnings needn't apply to the forms that are used."}, "results": [{"model": "with 12 outer waters", "equation": "[Au(C₃H₄N₂)(OH)] + C₃H₃N₂⁻ ⇌ [Au(C₃H₃N₂)₂]⁻ + H₂O", "known_error": "Against 553 binding constants that were measured, or follow from measured constants, ωB97M-V's values with 12 outer waters were 2.5 powers of ten off on average (50% of their mean size), with a mean error of +1.8. The other methods' average misses were: PBE0-D3(BJ) 3.3, r²SCAN-D4 2.9, CCSD(T) 2.5 (on 131). Between like-charged cases that differ only in the ion or the ligand, the 2741 changes were off by 67% of their measured mean size, and 92% of the 1754 of a power of ten or more had the right sign. Within one oxidation state, the 2708 changes were off by 67% of their measured mean size, and 92% of the 1736 of a power of ten or more had the right sign. The check of ωB97M-V, whose marks were 2 powers of ten, 50% and 85%, was missed. For the 270 with a ligand that we class, like this one, as binding by one donor, the mean error was +0.3, with a standard deviation of 1.9. For the 16 with this case's charges, the mean error was −0.1, with a standard deviation of 2.0. Too few have this ion or this ligand to give an error for those.", "scatter": "Independent searches of one solute's outer waters scatter by about 6 kJ/mol, which here is a standard deviation of about 1.5 in the value.", "log₁₀ K of binding": {"ωB97M-V": 11.8, "PBE0-D3(BJ)": 11.4, "r²SCAN-D4": 10.3, "CCSD(T)": 12.7}, "agreement": "The 4 methods agree in sign, and span 2.4, or 20% of ωB97M-V's value. They share the structures and the model of the water, whose errors aren't in that spread."}, {"model": "with no outer waters", "equation": "[Au(C₃H₄N₂)(OH)] + C₃H₃N₂⁻ ⇌ [Au(C₃H₃N₂)₂]⁻ + H₂O", "known_error": "Against 553 binding constants that were measured, or follow from measured constants, ωB97M-V's values with no outer waters were 9.3 powers of ten off on average (185% of their mean size), with a mean error of +9.3. The other methods' average misses were: PBE0-D3(BJ) 10.0, r²SCAN-D4 10.1, LC-ωPBE-D3(BJ) 10.4, CCSD(T) 9.1 (on 188). Between like-charged cases that differ only in the ion or the ligand, the 2741 changes were off by 121% of their measured mean size, and 93% of the 1754 of a power of ten or more had the right sign. Within one oxidation state, the 2708 changes were off by 120% of their measured mean size, and 93% of the 1736 of a power of ten or more had the right sign. The check of ωB97M-V, whose marks were 2 powers of ten, 50% and 85%, was missed. For the 270 with a ligand that we class, like this one, as binding by one donor, the mean error was +6.9, with a standard deviation of 5.1. For the 16 with this case's charges, the mean error was +8.7, with a standard deviation of 4.2. Too few have this ion or this ligand to give an error for those.", "log₁₀ K of binding": {"ωB97M-V": 13.0, "PBE0-D3(BJ)": 13.5, "r²SCAN-D4": 13.1, "LC-ωPBE-D3(BJ)": 13.1, "CCSD(T)": 14.0}, "agreement": "The 5 methods agree in sign, and span 1.0, or 8% of ωB97M-V's value. They share the structures and the model of the water, whose errors aren't in that spread.", "in_another_continuum": {"ωB97M-V in C-PCM": 14.7}}], "free_energy's_parts_kJ_per_mol": {"ωB97M-V energy in a vacuum": -208.4, "ωB97M-V SMD solvation": 115.7, "B3LYP-D4 nuclear motion, with spin and symmetry": 18.2, "total with no outer waters": -74.5, "ωB97M-V change to the model with outer waters": 7.3, "total with 12 outer waters": -67.2}, "species": [{"species": "[Au(C₃H₄N₂)(OH)]", "spin": "singlet", "coordination_number": 2, "shape": "linear", "opposite_each_other": ["OH and ring N of C₃H₄N₂"], "bonds_to_the_centre": [{"donor": "ring N of C₃H₄N₂", "B3LYP-D4_lengths_Å": [2.029], "ωB97M-V_bond_orders": [0.39]}, {"donor": "OH", "B3LYP-D4_lengths_Å": [2.007], "ωB97M-V_bond_orders": [0.43]}], "ωB97M-V_charges_e": {"Au": 0.47, "C₃H₄N₂": 0.23, "OH": -0.7}, "the_ligands'_movable_protons_are_on": {"ring N": 1}, "most_positive_proton": {"on": "N", "ωB97M-V_charge_e": 0.381, "B3LYP-D4_bond_length_Å": 1.019}, "ωB97M-V_levels_eV": {"highest filled": -9.494, "lowest empty": 1.089}, "ωB97M-V_dipole_D": 11.43, "ωB97M-V_SMD_solvation_energy_kJ_per_mol": -81.9, "CCSD_T1_diagnostic": 0.0147, "B3LYP-D4_zero_point_energy_kJ_per_mol": 225.0, "symmetry_number": 1, "searched": {"relaxations by the learned potential": 176, "constitutions ranked by DFT": 6, "forms that DFT began to relax": 9}, "its_clusters_with_outer_waters": [{"hydrogen_bonds_given_to_the_outer_waters": 2, "hydrogen_bonds_taken_from_them": 2, "ωB97M-V_charge_on_them_e": -0.08, "B3LYP-D4_bonds_to_the_centre_Å": {"ring N of C₃H₄N₂": [2.021], "OH": [2.015]}, "ωB97M-V_chemical_potential_less_that_with_no_outer_waters_kJ_per_mol": 3.4}]}, {"species": "C₃H₃N₂⁻", "spin": "singlet", "ωB97M-V_most_negative_donor's_charge_e": -0.42, "ωB97M-V_levels_eV": {"highest filled": -8.296, "lowest empty": 1.529}, "ωB97M-V_dipole_D": 5.04, "ωB97M-V_SMD_solvation_energy_kJ_per_mol": -266.8, "CCSD_T1_diagnostic": 0.0121, "B3LYP-D4_zero_point_energy_kJ_per_mol": 150.2, "symmetry_number": 2, "searched": {"relaxations by the learned potential": 132, "constitutions ranked by DFT": 1, "forms that DFT began to relax": 1}, "its_clusters_with_outer_waters": [{"hydrogen_bonds_given_to_the_outer_waters": 0, "hydrogen_bonds_taken_from_them": 4, "ωB97M-V_charge_on_them_e": -0.35, "ωB97M-V_chemical_potential_less_that_with_no_outer_waters_kJ_per_mol": -16.6}, {"hydrogen_bonds_given_to_the_outer_waters": 0, "hydrogen_bonds_taken_from_them": 4, "ωB97M-V_charge_on_them_e": -0.35, "ωB97M-V_chemical_potential_less_that_with_no_outer_waters_kJ_per_mol": -19.3}, {"hydrogen_bonds_given_to_the_outer_waters": 0, "hydrogen_bonds_taken_from_them": 4, "ωB97M-V_charge_on_them_e": -0.35, "ωB97M-V_chemical_potential_less_that_with_no_outer_waters_kJ_per_mol": -20.1}]}, {"species": "[Au(C₃H₃N₂)₂]⁻", "spin": "singlet", "coordination_number": 2, "shape": "linear", "bonds_to_the_centre": [{"donor": "ring N of C₃H₃N₂", "B3LYP-D4_lengths_Å": [2.023, 2.023], "ωB97M-V_bond_orders": [0.42, 0.42]}], "ωB97M-V_charges_e": {"Au": 0.43, "C₃H₃N₂, on average": -0.72}, "ωB97M-V_levels_eV": {"highest filled": -8.677, "lowest empty": 1.357}, "ωB97M-V_dipole_D": 3.84, "ωB97M-V_SMD_solvation_energy_kJ_per_mol": -202.2, "CCSD_T1_diagnostic": 0.0125, "B3LYP-D4_zero_point_energy_kJ_per_mol": 315.0, "symmetry_number": 2, "searched": {"relaxations by the learned potential": 220, "constitutions ranked by DFT": 4, "forms that DFT began to relax": 9}, "B3LYP-D4_harmonic_wavenumbers_cm⁻¹": "20 42 44 146 155 247 257 264 294 633 634 691 693 757 760 850 851 895 897 925 925 953 953 1043 1044 1072 1074 1188 1189 1191 1194 1299 1300 1403 1405 1446 1446 1529 1530 3217 3217 3238 3238 3255 3255", "B3LYP-D4_atoms_Å": "Au 0.000 0.000 0.000; C -2.762 2.547 1.674; C -3.333 1.366 2.187; C -2.500 0.359 1.706; N -1.516 0.929 0.965; N -1.670 2.277 0.942; H -3.092 3.579 1.804; H -4.217 1.260 2.813; H -2.543 -0.722 1.840; C 3.430 -1.892 -1.253; C 2.813 -1.873 -2.519; C 1.591 -1.246 -2.282; N 1.517 -0.928 -0.964; N 2.647 -1.322 -0.324; H 4.407 -2.292 -0.975; H 3.194 -2.256 -3.463; H 0.773 -1.007 -2.961", "its_clusters_with_outer_waters": [{"hydrogen_bonds_given_to_the_outer_waters": 0, "hydrogen_bonds_taken_from_them": 3, "ωB97M-V_charge_on_them_e": -0.3, "B3LYP-D4_bonds_to_the_centre_Å": {"ring N of C₃H₃N₂": [2.021, 2.024]}, "ωB97M-V_chemical_potential_less_that_with_no_outer_waters_kJ_per_mol": -17.1}], "the_first_cluster's_B3LYP-D4_atoms_Å": "Au 0.000 0.000 0.000; C -2.709 1.890 2.456; C -3.371 2.208 1.259; C -2.578 1.620 0.269; N -1.528 1.010 0.860; N -1.601 1.172 2.206; H -2.975 2.148 3.482; H -4.296 2.765 1.128; H -2.696 1.605 -0.813; C 3.567 -1.584 -1.305; C 2.768 -2.667 -1.716; C 1.470 -2.266 -1.396; N 1.523 -1.036 -0.830; N 2.808 -0.614 -0.775; H 4.648 -1.460 -1.370; H 3.081 -3.596 -2.186; H 0.519 -2.780 -1.526; O 3.522 -1.559 5.538; H 2.886 -1.576 4.776; H 2.975 -1.387 6.320; O 4.992 0.632 4.728; H 4.501 -0.136 5.115; H 4.974 1.315 5.416; O 1.044 3.365 0.387; H 0.625 2.643 -0.111; H 0.971 3.069 1.335; O 1.983 -1.458 3.281; H 2.358 -0.592 2.981; H 1.013 -1.293 3.405; O -0.728 -1.165 3.496; H -0.914 -1.843 2.811; H -1.016 -0.307 3.088; O 3.552 1.793 0.242; H 2.781 2.390 0.180; H 3.255 0.924 -0.172; O 0.796 2.506 2.964; H 0.013 1.925 2.824; H 1.580 1.910 3.008; O -1.374 4.855 0.616; H -0.512 4.397 0.507; H -1.998 4.133 0.799; O 3.057 0.971 2.781; H 3.371 1.277 1.892; H 3.820 0.976 3.404; O -0.925 -3.143 1.450; H 0.051 -3.331 1.443; H -1.065 -2.563 0.684; O 1.775 -3.567 1.577; H 2.137 -3.359 0.700; H 1.964 -2.772 2.138; O -2.360 -5.496 1.172; H -1.831 -4.667 1.242; H -1.904 -6.021 0.498"}], "run_times": ["a search by a learned potential (OrbMol-v2, with a cheap continuum), with single points and forces by B3LYP-D4 in C-PCM water in PySCF (15 atoms): 226 s on 8 vCPUs (AMD EPYC).", "relaxation of the likeliest forms by B3LYP-D4 in C-PCM water, in PySCF, 2 runs (15 to 20 atoms): 288 to 622 s each on 8 vCPUs (AMD EPYC).", "a search by a learned potential (OrbMol-v2, with a cheap continuum), with single points by B3LYP-D4 in C-PCM water in PySCF, 2 runs (3 to 8 atoms): 18 to 70 s each on 8 vCPUs (AMD EPYC).", "relaxation of the likeliest forms by B3LYP-D4 in C-PCM water, in PySCF, 2 runs (3 to 8 atoms): 17 to 24 s each on 4 vCPUs (AMD EPYC).", "vibrations by B3LYP-D4 in C-PCM water, in PySCF, 3 runs (3 to 12 atoms): 5 to 268 s each on 4 vCPUs (AMD EPYC).", "def2-TZVPD single points in PySCF, in four functionals in SMD water, and in ωB97M-V also in C-PCM and a vacuum, 5 runs (3 to 17 atoms): 11 to 442 s each on 4 vCPUs (AMD EPYC, Intel Xeon).", "a search for forms with more bound waters by a learned potential (OrbMol-v2, with a cheap continuum), with single points by B3LYP-D4 in C-PCM water in PySCF, 2 runs (15 to 20 atoms): 43 to 61 s each on 8 vCPUs (AMD EPYC).", "a search of outer waters by a learned potential (OrbMol-v2, with a cheap continuum), 5 runs (44 to 53 atoms): 581 to 992 s each on 32 vCPUs (AMD EPYC, Intel Xeon).", "relaxation with outer waters by B3LYP-D4 in C-PCM water, in PySCF, 5 runs (44 to 53 atoms): 412 to 773 s each on 16 vCPUs (AMD EPYC, Intel Xeon).", "vibrations with outer waters by B3LYP-D4 in C-PCM water, in PySCF, 7 runs (44 to 53 atoms): 1,134 to 2,586 s each on 32 vCPUs (AMD EPYC, Intel Xeon).", "def2-TZVPD single points in PySCF, in three functionals in SMD water, 4 runs (44 to 48 atoms): 518 to 776 s each on 16 vCPUs (AMD EPYC).", "a search by a learned potential (OrbMol-v2, with a cheap continuum), with single points and forces by B3LYP-D4 in C-PCM water in PySCF (20 atoms): 216 s on 16 vCPUs (Intel Xeon).", "vibrations by B3LYP-D4 in C-PCM water, in PySCF (17 atoms): 255 s on 16 vCPUs (AMD EPYC).", "def2-TZVPD single points in PySCF, in three functionals in SMD water (53 atoms): 651 s on 32 vCPUs (AMD EPYC)."]}